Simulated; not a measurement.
{"formula": "C16H12F3NO4", "space_group": "P-1", "property": "effective masses", "method": {"name": "r²SCAN+rVV10 without spin–orbit coupling or phonons, as the bare bands' conductivity masses, averaged over each edge's carriers at 300 K", "program": "The DFT code and BoltzTraP2 26.3.1"}, "notes": ["A carrier's mass is the harmonic mean over directions.", "The distance to the next band is the least at one k-point, among the states within 0.1 eV of the edge.", "A density-of-states mass gives the effective density of states at 300 K, and can lie under the conductivity mass where a band isn't parabolic.", "Values are capped at 50 mₑ. A heavier mass is only rough, and the interpolation's noise can make it far too light.", "Coordinates of k are in the reciprocal axes of the conventional cell.", "The remaining notes are on the crystal's structure and ground state.", "In a crystal of molecules, the gap in r²SCAN+rVV10 was typically 35 to 45% narrower than by G₀W₀ in our tests."], "structure": {"cell": {"a": 6.994, "b": 8.404, "c": 12.387, "alpha": 78.86, "beta": 76.9, "gamma": 72.76}, "sites": [["C", "2i", 0.0043, 0.0178, 0.2684], ["C", "2i", 0.0514, 0.111, 0.1596], ["C", "2i", 0.0526, 0.7682, 0.4037], ["C", "2i", 0.0902, 0.3005, 0.9285], ["C", "2i", 0.1097, 0.8506, 0.2998], ["C", "2i", 0.125, 0.3808, 0.8207], ["C", "2i", 0.157, 0.9041, 0.6521], ["C", "2i", 0.1712, 0.0439, 0.0691], ["C", "2i", 0.2069, 0.1363, 0.958], ["C", "2i", 0.211, 0.9932, 0.5501], ["C", "2i", 0.2766, 0.3008, 0.7389], ["C", "2i", 0.2936, 0.3904, 0.6233], ["C", "2i", 0.3583, 0.057, 0.8753], ["C", "2i", 0.3671, 0.3652, 0.2845], ["C", "2i", 0.3937, 0.138, 0.767], ["C", "2i", 0.4275, 0.4191, 0.1565], ["H", "2i", 0.0238, 0.7557, 0.8476], ["H", "2i", 0.0321, 0.6366, 0.0106], ["H", "2i", 0.0328, 0.5057, 0.7962], ["H", "2i", 0.1309, 0.6415, 0.4335], ["H", "2i", 0.1539, 0.214, 0.4451], ["H", "2i", 0.2385, 0.7835, 0.2446], ["H", "2i", 0.2388, 0.7734, 0.6699], ["H", "2i", 0.2469, 0.9101, 0.0764], ["H", "2i", 0.3349, 0.9397, 0.4865], ["H", "2i", 0.4282, 0.3708, 0.4713], ["H", "2i", 0.4477, 0.9297, 0.8966], ["H", "2i", 0.5094, 0.0725, 0.7046], ["O", "2i", 0.1747, 0.525, 0.598], ["O", "2i", 0.2851, 0.2474, 0.3115], ["O", "2i", 0.4178, 0.4449, 0.3439], ["O", "2i", 0.4413, 0.3096, 0.5496], ["N", "2i", 0.1065, 0.1534, 0.5243], ["F", "2i", 0.3254, 0.3713, 0.0947], ["F", "2i", 0.3722, 0.653, 0.8771], ["F", "2i", 0.3997, 0.5861, 0.1294]], "relaxed_in": "r²SCAN+rVV10", "starting_structure": "a measured one from the Crystallography Open Database"}, "values": {"electron_mass_mₑ": 4.5, "electron_masses_by_direction_mₑ": {"along c": 2.4, "at 14° from a": 4.6, "at 2° from the normal to the ac plane": "over 50"}, "electron_density_of_states_mass_mₑ": 5.8, "effective_density_of_conduction_states_at_300_K_per_cm3": 3.5e+20, "conduction_bottom_at": "zone-boundary point k = (0.5, 0.5, 0.5)", "distance_to_the_next_conduction_band_eV": 0.21, "hole_mass_mₑ": 4.3, "hole_masses_by_direction_mₑ": {"at 3° from the normal to the ab plane": 2.5, "at 14° from a": 4.3, "at 17° from the normal to the ac plane": 15}, "hole_density_of_states_mass_mₑ": 3.7, "effective_density_of_valence_states_at_300_K_per_cm3": 1.8e+20, "valence_top_at": "zone-boundary point k = (0, 0.5, 0)", "distance_to_the_next_valence_band_eV": 0.43}, "ground_state": {"method": "r²SCAN+rVV10", "program": "dft", "energy_above_hull_meV_per_atom": 245, "magnetic_order": "none"}, "notes_on_the_results": {"notes": ["Electrons, whose edge lies at the zone-boundary point k = (0.5, 0.5, 0.5): 2.37 mₑ along c, 4.60 at 14° from a and 51 at 2° from the normal to the ac plane, with a harmonic mean of 4.55. Their density-of-states mass, with all bands and valleys, is 5.82 mₑ. At the edge's own wavevector, the next band lies 0.53 eV higher. Among the states within 0.1 eV of the edge, that vertical distance falls to about 0.21 eV."], "on_the_method": {"known_error": "We have no test on crystals of molecules or on bands as narrow as its electrons' and holes', whose masses depend strongly on the functional, and whose real carriers often hop as small polarons."}}, "run_times": {"this_property": ["r²SCAN+rVV10 single point with band energies, 6 runs (72 atoms, 18 k-points): from 10 s (bands at 1 k-point) to 1.8 min (bands at 294 k-points) on 16 vCPUs, summing to 5.0 min.", "BoltzTraP2, band interpolation and Boltzmann transport (72 atoms, 4 bands, 365 irreducible k-points): 3 s on 4 vCPUs (Intel Xeon).", "Together these used 80 vCPU-minutes."]}}